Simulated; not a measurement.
{"formula": "MgF2", "space_group": "P4_2/mnm", "property": "dielectric response", "method": {"name": "r²SCAN perturbation theory, at 0 K", "program": "dft", "known_error": "In our tests against measurements, in r²SCAN, electronic permittivities of main-group and closed-shell compounds were typically 4% too high (65 crystals), and static ones under 20 were 4% off (85, mostly measured at room temperature)."}, "notes": ["The indices and the reflectance, at normal incidence, hold well below the gap and above the vibrations, and the polarisability is by Clausius and Mossotti's relation. A single permittivity is a mean over directions, and the single index and the reflectance follow from the mean electronic permittivity. The principal indices are listed lowest first, and the birefringence is their spread.", "Tensors have x along a and y in the plane of a and b, and a Born tensor is that of the atom at its site's listed position, with a row for each direction of the field.", "The listed frequencies are harmonic, at Γ and transverse, with each degenerate set given once. Stability away from Γ wasn't calculated.", "The remaining notes are on the crystal's structure and ground state.", "The gap of a halide in r²SCAN is typically 25 to 35% too narrow, by our tests."], "structure": {"cell": {"a": 4.622, "c": 3.046}, "sites": [["Mg", "2a", 0, 0, 0], ["F", "4f", 0.303, 0.303, 0]], "relaxed_in": "r²SCAN", "starting_structure": "a calculated one from the Materials Project"}, "values": {"static_permittivity": 5.11, "electronic_permittivity": 1.95, "ionic_permittivity": 3.16, "refractive_index": 1.4, "principal_refractive_indices": [1.393, 1.393, 1.405], "birefringence": 0.012, "reflectance_below_the_gap": 0.027, "electronic_polarisability_Å3_per_formula_unit": 1.87, "static_permittivity_tensor": [[5.36, 0, 0], [0, 5.36, 0], [0, 0, 4.6]], "electronic_permittivity_tensor": [[1.94, 0, 0], [0, 1.94, 0], [0, 0, 1.97]], "born_charges_e": [{"site": "Mg", "mean": 2.01, "tensor": [[1.98, 0.04, 0], [0.04, 1.98, 0], [0, 0, 2.07]]}, {"site": "F", "mean": -1.0, "tensor": [[-0.99, -0.2, 0], [-0.2, -0.99, 0], [0, 0, -1.03]]}], "infrared_active_frequencies_cm-1": [246, 408, 417, 461], "permittivity_that_each_adds": [1.38, 0.88, 0.11, 0.79], "other_optical_frequencies_cm-1": [85, 207, 298, 299, 413, 431, 517], "highest_polar_longitudinal_frequency_cm-1": 623}, "measured": ["The measured highest Raman-active phonon that isn't an LO mode is 515 cm⁻¹, at room temperature, by Raman scattering, on a single crystal (Porto et al., Physical Review, 1967).", "The measured static permittivity is 5.29, at 300 K, by the two-fluid substitution method, on a polycrystal (Fontanella et al., Journal of Applied Physics, 1974).", "The measured static permittivity is 4.83, along c, at 300 K, by the method of substitution, on a single crystal (Fontanella et al., Journal of Applied Physics, 1974).", "The measured static permittivity is 5.5, in the basal plane, at 300 K, by the method of substitution, on a single crystal (Fontanella et al., Journal of Applied Physics, 1974).", "The measured refractive index is 1.39, for visible light polarised along c (assessed by Fleischer et al., U.S. Geological Survey Bulletin 1627, 1984).", "The measured refractive index is 1.378, for visible light polarised in the basal plane (assessed by Fleischer et al., U.S. Geological Survey Bulletin 1627, 1984).", "A measured frequency includes anharmonicity, which a harmonic one leaves out, and a mode that the measurement doesn't see can lie higher.", "A static permittivity can change greatly with temperature where a phonon is soft.", "An index that is measured with visible or near-infrared light lies above its long-wavelength limit, and the more so the nearer the light is to the gap.", "Measured: electronic permittivity 1.9 (rutile).", "Measured: electronic permittivity 1.91 (rutile).", "Measured: highest zone-centre phonon 511.2 cm⁻¹ (rutile, single crystal, 300 K, Raman spectroscopy).", "Measured: refractive index 1.38 (approximate).", "Measured: refractive index 1.378 (at 1000 nm, Kodak Irtran 1).", "Measured: refractive index 1.34 (typical value).", "Measured: size of the birefringence 0.012 (single crystal, at 589.3 nm).", "Measured: size of the birefringence 0.012 (single crystal, green light, optically positive).", "Measured: static permittivity 5.165 (tetragonal, at 32.9 GHz).", "Measured: static permittivity 5.289 (powder, 300 K, capacitance at 1 kHz).", "Measured: static permittivity 5.5."], "ground_state": {"method": "r²SCAN", "program": "dft", "energy_above_hull_meV_per_atom": 0, "magnetic_order": "none"}, "notes_on_the_results": {"notes": ["Of the 3.16 that the ions add to the mean permittivity, 1.38 comes from the vibration at 246 cm⁻¹ (kinetic energy 72% F and 28% Mg), 0.88 from that at 408 cm⁻¹ (61% Mg and 39% F) and 0.79 from that at 461 cm⁻¹ (65% F and 35% Mg). The polar vibrations' mean frequency, weighted by what each adds and taken over inverse squares, is 312 cm⁻¹.", "The lowest optical vibration's kinetic energy is 100% F, and the highest one's 100% F.", "The structure's symmetry forbids piezoelectricity.", "The remaining notes are on the crystal's structure and ground state.", "The crystal's relaxation began in space group Pnnm with 6 atoms in the primitive cell, and ended within 0.03 Å of the higher symmetry of space group P4_2/mnm."]}, "run_times": {"this_property": ["r²SCAN DFPT Γ-point phonons, permittivity and Born charges with their ground state (6 atoms, 128 k-points, 128-point k-mesh for the density and further k-points of its own for the field's response): 13 s on 4 vCPUs (AMD EPYC)."]}}